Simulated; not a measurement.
{"formula": "Sr2CdZnO2Se2", "space_group": "P3m1", "property": "band gap", "method": {"name": "HSE06, without phonons or spin–orbit coupling, but for the values that name the coupling", "program": "dft", "known_error": "In our tests on 150 semiconductors to which it gave 1 to 4 eV, HSE06 missed the measured gap by 0.3 eV on average, and was up to about 1 eV too narrow in ionic ones."}, "notes": ["The change that spin–orbit coupling makes to the gap is from HSE06 made self-consistent with it.", "In our tests on 16 gaps under 4 eV, HSE06 with the coupling was 0.2 eV narrower than measured on average, and it can be 1 eV narrower in an ionic crystal."], "structure": {"cell": {"a": 4.071, "c": 12.198}, "sites": [["Sr", "1a", 0, 0, 0], ["Sr", "1b", "1/3", "2/3", 0.479], ["Cd", "1c", "2/3", "1/3", 0.7105], ["Zn", "1c", "2/3", "1/3", 0.21], ["O", "1c", "2/3", "1/3", 0.0558], ["O", "1c", "2/3", "1/3", 0.5362], ["Se", "1a", 0, 0, 0.2856], ["Se", "1b", "1/3", "2/3", 0.8091]], "relaxed_in": "r²SCAN", "starting_structure": "a calculated one from the Open Quantum Materials Database"}, "values": {"band_gap_eV": 2.61, "gap_type": "direct", "valence_top_at": "Γ", "conduction_bottom_at": "Γ", "least_direct_gap_eV": 2.61, "band_gap_with_spin_orbit_eV": 2.47, "least_direct_gap_with_spin_orbit_eV": 2.47}, "ground_state": {"method": "r²SCAN", "program": "dft", "energy_above_hull_meV_per_atom": 13, "band_gap_eV": 2.12, "magnetic_order": "none"}, "run_times": {"this_property": ["HSE06 single point (8 atoms, 72 k-points): 10 s on 16 vCPUs (AMD EPYC).", "r²SCAN+SOC single point with band energies (8 atoms, 50 k-points, with a search for the band edges over many further k-points): 6 s on 16 vCPUs (AMD EPYC).", "HSE06+SOC single point (8 atoms, 72 k-points): 67 s on 16 vCPUs (AMD EPYC).", "Together these used 22 vCPU-minutes."]}}